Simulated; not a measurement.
{"formula": "SrGaWO5", "space_group": "C2/c", "property": "infrared spectrum", "method": {"name": "r²SCAN+U (U = 3 eV on W), from the harmonic vibrations at Γ and the Born charges, with those charges from Berry phases, and with the electronic permittivity in HSE06", "program": "dft", "known_error": "In our tests of r²SCAN on 200 measured infrared and Raman lines of 41 crystals, half of the frequencies were within 1.6% and nine in ten within 7%, soft ones worst, but no intensity was compared with a measurement; none of those tests was on a magnet."}, "notes": ["By symmetry, the optical modes are 9Ag + 12Bg, seen in Raman spectra alone; and 11Au + 13Bu, seen in infrared spectra alone.", "Only a few kinds of bond are examined in naming a mode's motion, so it may also stretch others.", "The lines are at their harmonic, transverse frequencies, and a negative one is imaginary. Stability away from Γ wasn't calculated. Intensities are areas, averaged over directions and for a mole of the formula as it's written. A relative one has the largest as 100, and is null where symmetry forbids the line. Brackets give the direction of the field that is absorbed. Only the main shares of the kinetic energy are given.", "The values leave out spin–orbit coupling.", "The remaining notes are on the crystal's structure and ground state.", "The gap in r²SCAN+U may be too narrow, but a U on Mo or W can also open a gap in a crystal that is really a metal.", "The magnetic orders were compared without spin–orbit coupling, which is strong on W, and can change which is lowest.", "r²SCAN+U can choose the wrong magnetic order, or give one to a crystal that really has none.", "A U can give moments to a compound with one d electron that really has none, as it does the metal SrVO₃, and VO₂, whose ions really pair."], "caution": "Some of these results are doubtful; see the notes after them.", "structure": {"cell": {"a": 6.904, "b": 9.228, "c": 7.52, "beta": 114.71}, "sites": [["Sr", "4e", 0, 0.3258, 0.25], ["Ga", "4e", 0, 0.6898, 0.25], ["W", "4a", 0, 0, 0], ["O", "4e", 0, 0.0573, 0.25], ["O", "8f", 0.0937, 0.2046, 0.5949], ["O", "8f", 0.2046, 0.4408, 0.9053]], "relaxed_in": "r²SCAN+U (U = 3 eV on W)", "starting_structure": "a calculated one from the Alexandria database"}, "values": {"infrared_active_lines": 24, "strongest_line_cm-1": null, "as_calculated_for_the_unstable_structure": {"strongest_line_cm-1": 588, "its_intensity_km_per_mol": 2017, "total_intensity_km_per_mol": 8747, "highest_polar_longitudinal_frequency_cm-1": 808, "lines": [{"frequency_cm-1": -114, "symmetry": "Bg", "relative_intensity": null, "raman_active": true, "kinetic_energy": "O 74%"}, {"frequency_cm-1": 81, "symmetry": "Bu (⊥ b)", "relative_intensity": 4, "raman_active": false, "kinetic_energy": "Sr 67%, W 23%"}, {"frequency_cm-1": 83, "symmetry": "Bg", "relative_intensity": null, "raman_active": true, "kinetic_energy": "Sr 70%, Ga 16%"}, {"frequency_cm-1": 117, "symmetry": "Bg", "relative_intensity": null, "raman_active": true, "kinetic_energy": "O 43%, Ga 37%, Sr 20%"}, {"frequency_cm-1": 121, "symmetry": "Au (∥ b)", "relative_intensity": 0, "raman_active": false, "kinetic_energy": "W 65%"}, {"frequency_cm-1": 123, "symmetry": "Bu (⊥ b)", "relative_intensity": 0, "raman_active": false, "kinetic_energy": "W 57%, Sr 20%"}, {"frequency_cm-1": 134, "symmetry": "Ag", "relative_intensity": null, "raman_active": true, "kinetic_energy": "Sr 58%, Ga 22%, O 20%"}, {"frequency_cm-1": 154, "symmetry": "Bu (⊥ b)", "relative_intensity": 2, "raman_active": false, "kinetic_energy": "Sr 53%, W 26%"}, {"frequency_cm-1": 167, "symmetry": "Bu (⊥ b)", "relative_intensity": 23, "raman_active": false, "kinetic_energy": "O 42%, Ga 31%, W 27%"}, {"frequency_cm-1": 171, "symmetry": "Bg", "relative_intensity": null, "raman_active": true, "kinetic_energy": "Sr 74%, O 24%"}, {"frequency_cm-1": 182, "symmetry": "Au (∥ b)", "relative_intensity": 1, "raman_active": false, "kinetic_energy": "Sr 54%, W 26%, O 16%"}, {"frequency_cm-1": 188, "symmetry": "Bg", "relative_intensity": null, "raman_active": true, "kinetic_energy": "O 68%, Sr 19%"}, {"frequency_cm-1": 196, "symmetry": "Ag", "relative_intensity": null, "raman_active": true, "kinetic_energy": "Ga 38%, Sr 36%, O 26%"}, {"frequency_cm-1": 213, "symmetry": "Bu (⊥ b)", "relative_intensity": 3, "raman_active": false, "kinetic_energy": "O 48%, Ga 35%"}, {"frequency_cm-1": 224, "symmetry": "Au (∥ b)", "relative_intensity": 2, "raman_active": false, "kinetic_energy": "O 53%, W 41%"}, {"frequency_cm-1": 235, "symmetry": "Ag", "relative_intensity": null, "raman_active": true, "kinetic_energy": "O 89%"}, {"frequency_cm-1": 239, "symmetry": "Bg", "relative_intensity": null, "raman_active": true, "kinetic_energy": "O 53%, Ga 43%"}, {"frequency_cm-1": 239, "symmetry": "Au (∥ b)", "relative_intensity": 0, "raman_active": false, "kinetic_energy": "W 43%, Ga 25%, O 25%"}, {"frequency_cm-1": 269, "symmetry": "Bu (⊥ b)", "relative_intensity": 22, "raman_active": false, "kinetic_energy": "O 58%, W 22%, Ga 18%"}, {"frequency_cm-1": 279, "symmetry": "Bu (⊥ b)", "relative_intensity": 32, "raman_active": false, "kinetic_energy": "O 83%"}, {"frequency_cm-1": 281, "symmetry": "Au (∥ b)", "relative_intensity": 18, "raman_active": false, "kinetic_energy": "O 56%, W 33%"}, {"frequency_cm-1": 300, "symmetry": "Bg", "relative_intensity": null, "raman_active": true, "kinetic_energy": "O 53%, Ga 46%"}, {"frequency_cm-1": 315, "symmetry": "Bu (⊥ b)", "relative_intensity": 14, "raman_active": false, "kinetic_energy": "O 66%, W 26%"}, {"frequency_cm-1": 315, "symmetry": "Ag", "relative_intensity": null, "raman_active": true, "kinetic_energy": "O 99%"}, {"frequency_cm-1": 350, "symmetry": "Ag", "relative_intensity": null, "raman_active": true, "kinetic_energy": "O 89%"}, {"frequency_cm-1": 353, "symmetry": "Bu (⊥ b)", "relative_intensity": 22, "raman_active": false, "kinetic_energy": "O 75%, Ga 19%"}, {"frequency_cm-1": 360, "symmetry": "Au (∥ b)", "relative_intensity": 25, "raman_active": false, "kinetic_energy": "O 81%"}, {"frequency_cm-1": 390, "symmetry": "Bg", "relative_intensity": null, "raman_active": true, "kinetic_energy": "O 92%"}, {"frequency_cm-1": 390, "symmetry": "Au (∥ b)", "relative_intensity": 7, "raman_active": false, "kinetic_energy": "O 71%"}, {"frequency_cm-1": 402, "symmetry": "Ag", "relative_intensity": null, "raman_active": true, "kinetic_energy": "O 83%, Ga 17%"}, {"frequency_cm-1": 421, "symmetry": "Au (∥ b)", "relative_intensity": 14, "raman_active": false, "kinetic_energy": "O 80%, W 16%"}, {"frequency_cm-1": 443, "symmetry": "Bu (⊥ b)", "relative_intensity": 15, "raman_active": false, "kinetic_energy": "O 77%, Ga 16%", "motion": "stretches W–O"}, {"frequency_cm-1": 452, "symmetry": "Au (∥ b)", "relative_intensity": 1, "raman_active": false, "kinetic_energy": "O 97%"}, {"frequency_cm-1": 471, "symmetry": "Ag", "relative_intensity": null, "raman_active": true, "kinetic_energy": "O 100%"}, {"frequency_cm-1": 476, "symmetry": "Bg", "relative_intensity": null, "raman_active": true, "kinetic_energy": "O 89%"}, {"frequency_cm-1": 518, "symmetry": "Bg", "relative_intensity": null, "raman_active": true, "kinetic_energy": "O 99%", "motion": "stretches W–O and Ga–O"}, {"frequency_cm-1": 588, "symmetry": "Bu (⊥ b)", "relative_intensity": 100, "raman_active": false, "kinetic_energy": "O 96%", "motion": "stretches W–O"}, {"frequency_cm-1": 609, "symmetry": "Bu (⊥ b)", "relative_intensity": 55, "raman_active": false, "kinetic_energy": "O 94%", "motion": "stretches W–O and Ga–O"}, {"frequency_cm-1": 620, "symmetry": "Au (∥ b)", "relative_intensity": 45, "raman_active": false, "kinetic_energy": "O 92%", "motion": "stretches Ga–O"}, {"frequency_cm-1": 647, "symmetry": "Ag", "relative_intensity": null, "raman_active": true, "kinetic_energy": "O 94%", "motion": "stretches Ga–O"}, {"frequency_cm-1": 651, "symmetry": "Bu (⊥ b)", "relative_intensity": 24, "raman_active": false, "kinetic_energy": "O 92%", "motion": "stretches Ga–O and W–O"}, {"frequency_cm-1": 666, "symmetry": "Bg", "relative_intensity": null, "raman_active": true, "kinetic_energy": "O 92%", "motion": "stretches Ga–O and W–O"}, {"frequency_cm-1": 772, "symmetry": "Au (∥ b)", "relative_intensity": 0, "raman_active": false, "kinetic_energy": "O 97%", "motion": "stretches W–O and Ga–O"}, {"frequency_cm-1": 826, "symmetry": "Ag", "relative_intensity": null, "raman_active": true, "kinetic_energy": "O 100%", "motion": "stretches W–O and Ga–O"}, {"frequency_cm-1": 843, "symmetry": "Bg", "relative_intensity": null, "raman_active": true, "kinetic_energy": "O 98%", "motion": "stretches W–O"}]}}, "ground_state": {"method": "r²SCAN+U", "program": "dft", "energy_above_hull_meV_per_atom": 64, "magnetic_order": "antiferromagnetic"}, "notes_on_the_results": {"notes": ["Those differ slightly, which adds to the error of any difference between the runs, and can by itself fail a check.", "The field's k-mesh was a little too coarse. So HSE06's response is corrected by half of the change that PBEsol+U shows from that mesh to a converged one, since HSE06's electronic permittivity changed by about that share in our tests. Uncorrected, the mean electronic permittivity is 4.85. In our tests HSE06's electronic permittivity was 5% below the measured one in MnO, and 7 to 25% below PBEsol+U's in four oxides.", "No line or strength counts as a value, since the structure is unstable.", "The Born charges, as means over directions and each element's atoms, are 2.51 for Sr, 3.16 for Ga, 6.64 for W and −2.46 for O. A line's dipole needn't follow from the mean Born charges, since their principal values run from 5.26 to 7.85 for W and from −5.92 to −1.04 for O.", "An imaginary frequency means that in r²SCAN+U the crystal would distort along that vibration. Moving the atoms along the vibration at 114i cm⁻¹ would lower the space group to P-1.", "The remaining notes are on the crystal's structure and ground state.", "The lowest calculated mixture of competing phases rests on the fitted energy of W, with which that metal's compounds are usually off by 0.1 eV for each of its atoms, and seldom by over 0.3. Alloys and other metal-rich compounds of W are left out in r²SCAN+U, and one of them might lower the mixture."]}, "run_times": {"this_property": ["r²SCAN+U finite-difference Γ-point phonons with their ground state (32 atoms, 40 k-points, spin-polarised): 35 min on 16 vCPUs (Intel Xeon).", "r²SCAN+U single point with Berry-phase polarisation, 25 runs (32 atoms, 80 k-points, spin-polarised): 43 s to 3.0 min each on 16 vCPUs, summing to 46 min.", "HSE06 single point (32 atoms, 12 k-points, spin-polarised): 6.5 min on 16 vCPUs (Intel Xeon).", "HSE06 DFPT permittivity and Born charges with their ground state (32 atoms, 12 k-points, spin-polarised): 56 min on 32 vCPUs (Intel Xeon).", "PBEsol+U single point, 2 runs (32 atoms, 24 k-points, spin-polarised): 19 to 31 s each on 4 vCPUs (AMD EPYC).", "PBEsol+U single point (32 atoms, 90 k-points, spin-polarised): 61 s on 16 vCPUs (Intel Xeon).", "PBEsol+U search for the lowest filling of the orbitals (32 atoms, 8 k-points, spin-polarised, light settings): 2.4 min on 4 vCPUs (AMD EPYC).", "PBEsol+U single point with band energies, 3 runs (32 atoms, 90 k-points, spin-polarised): from 49 s (bands at 17 k-points) to 89 s (bands at 71 k-points) on 16 vCPUs (Intel Xeon), summing to 3.2 min.", "PBEsol+U DFPT permittivity and Born charges with their ground state (32 atoms, 12 k-points, spin-polarised): 2.5 min on 16 vCPUs (Intel Xeon).", "PBEsol+U DFPT permittivity and Born charges with their ground state (32 atoms, 40 k-points, further k-points of its own for the field's response, spin-polarised): 6.0 min on 16 vCPUs (Intel Xeon).", "Together these used 57 vCPU-hours."]}}